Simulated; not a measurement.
{"formula": "HgGa2Se4", "space_group": "I-4", "property": "the band gap in LAK, TASK, mTASK or HLE17, semilocal stand-ins for a hybrid", "method": {"name": "a meta-GGA made for gaps, starting from the crystal as relaxed in r²SCAN+rVV10", "program": "VASP 6.6.1", "settings": {"functional": "TASK"}, "run_in": "TASK", "in_general": "Each meta-GGA is self-consistent on the ground state's structure and magnetic order, without spin–orbit coupling. In our tests against measured gaps, mean errors for s–p semiconductors and wide-gap insulators were: TASK +0.1 and −0.5 eV, mTASK +0.4 and +0.5, LAK −0.2 and −2.4, HLE17 −0.3 and −1.7, and r²SCAN −0.6 and −2.5. All were low for oxides with empty d shells, and TASK averaged −0.7 in oxides and fluorides. VASP gives the levels, and our own scripts find the band edges. Any check in GPAW calls Libxc through a wrapper of our own for LAK and HLE17, and makes some of its PAW files afresh."}, "values": {"band_gap_in_TASK_in_eV": 2.02, "excess_of_the_least_direct_gap_over_the_band_gap_in_TASK_in_eV": 0}, "structure": {"cell": {"a": 5.756, "c": 10.782}, "sites": [["Hg", "2a", 0, 0, 0], ["Ga", "2b", 0, 0, 0.5], ["Ga", "2c", 0, 0.5, 0.25], ["Se", "8g", 0.2227, 0.24, 0.64]], "relaxed_in": "r²SCAN+rVV10", "starting_structure": "a calculated one from the Materials Project"}, "notes_on_the_results": {"notes": ["Band gap in TASK, by VASP, on the structure that r²SCAN+rVV10 gave: 2.02 eV, direct, at Γ.", "Band gap in r²SCAN+rVV10 itself, by our DFT code in the ground state: 1.41 eV, direct, at Γ."]}, "run_times": {"this_calculation": ["VASP, TASK ground state and band-edge search (7 atoms, 4×4×4 k-mesh): 3.4 min on 16 vCPUs (Intel Xeon)."]}}